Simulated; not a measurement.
{"formula": "Nb2CrPt9", "space_group": "P4/mmm", "property": "electric field gradients and quadrupole couplings", "method": {"name": "r²SCAN", "program": "dft", "known_error": "These runs use the DFT code's usual PAW data, as the ground state did."}, "notes": ["The gradients are for atoms at rest. Vzz is the tensor's principal value of largest size. A coupling is the size of eQVzz/h, for the isotope's tabulated quadrupole moment Q (Stone, IAEA, INDC(NDS)-0833, 2021). A site's number counts its element's sites in the structure's order.", "Spin–orbit coupling is left out, which can move the gradients at and beside Pt. In our tests it moved some heavy elements' by next to nothing, and Bi's in Bi₂Se₃ by over half.", "The gradients are those of the magnetic state, whose order, uneven filling of the orbitals or slight distortion can give a site a gradient or an asymmetry that the structure's symmetry forbids. Where it makes a site's atoms differ, the largest is given. An NQR line leaves out the hyperfine field of that order, which would split it.", "The remaining notes are on the crystal's structure and ground state.", "r²SCAN puts the magnetic metals Cr, Fe and Co too low in energy beside many of their compounds, so one that has been made can seem unstable, most of all where that element is among its competing phases.", "r²SCAN can give a metal moments that are too large, or that the real one lacks, and can choose the wrong order."], "caution": "Some of these results are doubtful; see the notes after them.", "structure": {"cell": {"a": 3.96, "c": 11.845}, "sites": [["Nb", "2g", 0, 0, 0.3256], ["Cr", "1a", 0, 0, 0], ["Pt", "1c", 0.5, 0.5, 0], ["Pt", "2e", 0, 0.5, 0.5], ["Pt", "2h", 0.5, 0.5, 0.3355], ["Pt", "4i", 0, 0.5, 0.1698]], "relaxed_in": "r²SCAN", "starting_structure": "a calculated one from the Alexandria database"}, "values": {"sites": {"Nb": {"Vzz_1e21_V_per_m2": -0.18, "asymmetry": 0.0, "isotope": "93Nb", "quadrupole_coupling_size_MHz": 1.38, "highest_NQR_line_MHz": 0.23}, "Cr": {"Vzz_1e21_V_per_m2": -2.23, "asymmetry": 0.0, "isotope": "53Cr", "quadrupole_coupling_size_MHz": 8.1, "highest_NQR_line_MHz": 4.05}, "Pt1": {"Vzz_1e21_V_per_m2": -6.36, "asymmetry": 0.0, "Vzz_axis": "along c"}, "Pt2": {"Vzz_1e21_V_per_m2": -7.09, "asymmetry": 0.02, "Vzz_axis": "at right angles to c"}, "Pt3": {"Vzz_1e21_V_per_m2": -6.97, "asymmetry": 0.0, "Vzz_axis": "along c"}, "Pt4": {"Vzz_1e21_V_per_m2": -6.62, "asymmetry": 0.04, "Vzz_axis": "at right angles to c"}}}, "ground_state": {"method": "r²SCAN", "program": "dft", "energy_above_hull_meV_per_atom": 19, "magnetic_order": "ferromagnetic", "kind_of_order_is_decided_in_this_method": false}, "notes_on_the_results": {"notes": ["By Löwdin's projections in the DFT code, Pt2's d orbitals hold 8.95 electrons, and dxy + dx²−y² − (dxz + dyz)/2 − dz² is −0.02, with z along the axis of Vzz; Pt3's d orbitals hold 8.93 electrons, and dxy + dx²−y² − (dxz + dyz)/2 − dz² is −0.05, with z along the axis of Vzz; Pt4's d orbitals hold 8.94 electrons, and dxy + dx²−y² − (dxz + dyz)/2 − dz² is −0.02, with z along the axis of Vzz. These counts move charge from anions to cations, so they compare only between sites with like neighbours, and to about 0.03 electron. A positive imbalance makes Vzz more positive, but uneven p orbitals, which aren't counted, often outweigh it.", "The gradient at Pt1, Pt2, Pt3 and Pt4 is what is left of large parts that cancel.", "At Nb and Cr, a coarser mesh of k-points may change the gradient by up to a quarter, or by 0.04 × 10²¹ V/m² where it is small.", "We haven't compared a gradient at Pt1, Pt2, Pt3 and Pt4 with measurement, so the known error doesn't cover it.", "The remaining notes are on the crystal's structure and ground state.", "The magnetic order is undecided, since the lowest states are too close to rank with confidence."]}, "run_times": {"this_property": ["r²SCAN single point with electric field gradients (12 atoms, 1,014 k-points, spin-polarised): 41 s on 16 vCPUs (Intel Xeon).", "r²SCAN single point with electric field gradients on a coarser k-mesh as a check (12 atoms, 486 k-points, spin-polarised): 1.8 min on 4 vCPUs (Intel Xeon).", "r²SCAN single point (12 atoms, 648 k-points, spin-polarised): 31 s on 16 vCPUs (AMD EPYC).", "Together these used 26 vCPU-minutes."]}}